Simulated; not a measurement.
{"reaction": "[CdCl2]2 → 2 CdCl2", "what": "Splitting the dimer of cadmium dichloride, in the gas", "about": "Each species is calculated as one uncharged molecule in vacuum, in its lowest form found, whatever its form in a real solid, liquid or vapour. Molecules are chosen to fill series, and some have never been made.", "series": ["Splitting the dimer of MCl2, in the gas", "Splitting the dimer of CdZ2, in the gas"], "method": {"program": "The DFT code, in Gaussian basis sets, with all electrons and scalar relativity (X2C).", "structures": "Shapes, conformers and spins were searched with the learned potential OrbMol-v2. The lowest few of each spin were then relaxed in PBE0-D3(BJ), which also gave the harmonic vibrations. That used x2c-TZVPPall on C and H, and the energies' basis on other atoms.", "energies": "Single points on those structures, each with a search for lower electronic states, in x2c-TZVPPall (quadruple zeta from K on) with added diffuse functions, and with no counterpoise correction. Open shells are unrestricted, and so is a singlet where that lowers it. Each species has the spin that is lowest in ωB97M-V, which is the main method. ωB97M(2) is a double hybrid.", "CCSD(T)": "On restricted Hartree–Fock orbitals, in x2c-TZVPPall, plus MP2's change on going to x2c-QZVPPall with added diffuse functions. Hf to Hg instead have cc-pwCVTZ-PP and cc-pwCVQZ-PP, with core potentials. The valence is correlated, with any shells just under it, and the rest is frozen. It isn't extrapolated to a complete basis.", "thermal_terms": "An ideal gas at 1 bar, of rigid rotors with PBE0-D3(BJ)'s unscaled harmonic vibrations. The entropy of modes under about 100 cm⁻¹ is damped by Grimme's formula. Only one conformer counts, so entropies and free energies of floppy molecules are rough. All the methods share these terms, and the spin–orbit shift.", "charges_and_bond_orders": "Intrinsic charges and spin populations come from the DFT code's own form of intrinsic atomic orbitals, and bond orders are Wiberg–Mayer indices in similar orbitals.", "spin_orbit_coupling": "Its shift is that of self-consistent two-component PBE0, in a triple-zeta basis with spin–orbit core potentials on heavy atoms. A light degenerate radical has its first-order lowering instead, and a free F, Cl or Br atom has its hydride's shift plus that lowering (an atom's from the DFT code's built-in PBE atom)."}, "check_against_measurements": "This reaction counts as unchecked, as the check had too few cases like it. On 20 measured enthalpies of splitting dimers (halides of Li, Na, K, Al, Ga, In, Sn and Fe, and Al2Me6), ωB97M-V is off by a mean of 5 kJ/mol (3.1%), and passes the marks that were set beforehand.", "check_of_the_search": "Of 139 random reactions that were searched again, with 2.5 times the effort and other random starts, 0 of 263 species and 2 of 32 saddles came out over 4 kJ/mol lower. The largest fall in a barrier was 41 kJ/mol (13%). The reaction enthalpies moved by a mean of 0.1 kJ/mol (0.04%). That leaves out 1 whose repeat hadn't ended.", "products_less_reactants": {"enthalpy_at_298_K_kJ_per_mol": {"ωB97M-V": 92.9, "PBE0-D3(BJ)": 88.6, "r²SCAN-D4": 93.6, "ωB97M(2)": 93.1, "CCSD(T)": 89.8}, "agreement": "The 5 values agree on its sign. They span 5 kJ/mol, or 5% of ωB97M-V's.", "its_parts_kJ_per_mol": {"ωB97M-V electronic energy": 95.1, "spin–orbit shift": -0.1, "PBE0-D3(BJ) zero-point energy": -1.1, "heating to 298 K": -1.0}, "PBE0-D3(BJ)_entropy_at_298_K_J_per_mol_K": 129, "ωB97M-V_Gibbs_energy_at_1_bar_kJ_per_mol": {"298 K": 54, "500 K": 26, "700 K": -2}, "D3(BJ)_dispersion's_part_of_PBE0's_value_kJ_per_mol": 13.0}, "ceilings_on_the_rate": {"method": "A rough ceiling, as no path was searched: the equilibrium constant, times the rate at which the two products would rejoin if every collision of hard spheres 5 Å across did so, and at most kT/h. A barrier to rejoining, a change of spin or the need to line up makes the real rate lower, perhaps by powers of ten. It's the forward rate alone, in the high-pressure limit, so a small molecule at a reactor's pressure can be far slower, and a surface far faster. The rates aren't checked against measurements, and an error of 10 kJ/mol changes one 8-fold at 300 °C. The methods share their entropies, whose error can be tenfold too, and isn't in the spread.", "200 °C": {"log10_of_the_rate_per_s": {"ωB97M-V": 6.0, "PBE0-D3(BJ)": 6.5, "r²SCAN-D4": 5.9, "ωB97M(2)": 6.0, "CCSD(T)": 6.3}, "spread_across_methods_in_powers_of_ten": 0.6, "in_ωB97M-V": {"set_by": "the products' parting", "ΔH_kJ_per_mol": 91, "log10_of_the_prefactor_of_exp(−ΔH/RT)_per_s": 16.1}}, "300 °C": {"log10_of_the_rate_per_s": {"ωB97M-V": 7.8, "PBE0-D3(BJ)": 8.2, "r²SCAN-D4": 7.7, "ωB97M(2)": 7.8, "CCSD(T)": 8.1}, "spread_across_methods_in_powers_of_ten": 0.5, "in_ωB97M-V": {"set_by": "the products' parting", "ΔH_kJ_per_mol": 90, "log10_of_the_prefactor_of_exp(−ΔH/RT)_per_s": 16.1}}, "400 °C": {"log10_of_the_rate_per_s": {"ωB97M-V": 9.1, "PBE0-D3(BJ)": 9.4, "r²SCAN-D4": 9.0, "ωB97M(2)": 9.1, "CCSD(T)": 9.3}, "spread_across_methods_in_powers_of_ten": 0.4, "in_ωB97M-V": {"set_by": "the products' parting", "ΔH_kJ_per_mol": 90, "log10_of_the_prefactor_of_exp(−ΔH/RT)_per_s": 16.0}}}, "species": [{"species": "[CdCl2]2", "name": "cadmium dichloride dimer", "formula": "Cd2Cl4", "spin": "singlet", "starts_relaxed": {"by the learned potential": 40, "by DFT, until clearly higher": 3}, "in_PBE0-D3(BJ)": {"bonds_to_the_centre": [{"ligand": "Cl", "count": 2, "binds": "bridging", "distances_Å": {"Cd–Cl": [2.485, 2.487]}, "sum_of_those_bonds'_orders": 0.49, "ligand's_intrinsic_charge_e": -0.69}, {"ligand": "Cl", "count": 2, "distances_Å": {"Cd–Cl": 2.289}, "bond_order": 0.51, "relaxed_force_constant_N_per_m": 214, "ligand's_intrinsic_charge_e": -0.68}], "angles_degrees": {"Cl–Cd–Cl": [89, 135, 136]}, "distance_between_the_centres_Å": 3.533, "bond_order_between_the_centres": 0.0, "centre's_charge_e": {"intrinsic": 1.37, "Bader": 1.13}, "dipole_moment_D": 0.02, "highest_filled_level_eV": -8.75, "orbital_gap_eV": 6.16, "zero_point_energy_kJ_per_mol": 12.3, "entropy_at_298_K_J_per_mol_K": 436, "strongest_harmonic_infrared_bands_[cm⁻¹,km/mol]": [[240, 51], [248, 49], [369, 119]], "atoms_Å": "Cd 0.000 0.000 0.000; Cl 0.100 -2.475 -0.197; Cl -1.401 1.503 1.008; Cd 2.166 -2.307 -1.572; Cl 2.070 0.168 -1.368; Cl 3.559 -3.806 -2.596"}}, {"species": "CdCl2", "name": "cadmium dichloride", "formula": "CdCl2", "spin": "singlet", "starts_relaxed": {"by the learned potential": 8, "by DFT, until clearly higher": 3}, "in_PBE0-D3(BJ)": {"bonds_to_the_centre": [{"ligand": "Cl", "count": 2, "distances_Å": {"Cd–Cl": 2.262}, "bond_order": 0.51, "relaxed_force_constant_N_per_m": 232, "ligand's_intrinsic_charge_e": -0.66}], "angles_degrees": {"Cl–Cd–Cl": [180]}, "centre's_charge_e": {"intrinsic": 1.32, "Bader": 1.08}, "dipole_moment_D": 0.0, "highest_filled_level_eV": -8.92, "orbital_gap_eV": 6.73, "zero_point_energy_kJ_per_mol": 5.6, "entropy_at_298_K_J_per_mol_K": 282, "strongest_harmonic_infrared_bands_[cm⁻¹,km/mol]": [[426, 64]], "atoms_Å": "Cd 0.000 0.000 0.000; Cl 2.115 -0.193 0.777; Cl -2.116 0.191 -0.776"}}], "notes_on_the_results": {"remarks": ["The dimer is bridged by 2 Cl."]}, "run_times": ["search over shapes, conformers and spins, with the learned potential OrbMol-v2, 2 runs (3 to 6 atoms): 10 to 33 s each on 4 vCPUs (AMD EPYC).", "PBE0-D3(BJ) relaxations and vibrations, in the DFT code, 2 runs (3 to 6 atoms): 108 to 1,077 s each on 4 vCPUs (AMD EPYC).", "single points in four functionals, with PBE0's charges and bond orders, in the DFT code, 2 runs (3 to 6 atoms): 45 to 193 s each on 4 vCPUs (AMD EPYC).", "PBE0 single points without and with spin–orbit coupling, in the DFT code, 2 runs (3 to 6 atoms): 8 to 20 s each on 4 vCPUs (AMD EPYC).", "CCSD(T) in a triple-zeta basis, and MP2 in a quadruple-zeta one, in the DFT code (6 atoms): 198 s on 16 vCPUs (AMD EPYC).", "CCSD(T) in a triple-zeta basis, and MP2 in a quadruple-zeta one, in the DFT code (3 atoms): 10 s on 8 vCPUs (AMD EPYC)."]}